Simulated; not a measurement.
{"formula": "Li3Tl3MgCl8", "space_group": "R-3m", "property": "refractive index and optical absorption", "method": {"name": "r²SCAN+rVV10 by independent particles, moved to HSE06's gap, without excitons, local fields, phonons or spin–orbit coupling", "program": "dft", "known_error": "In our tests on 54 crystals with direct gaps over 1.2 eV, it missed the refractive index measured below the gap by 3% on average, while Abbe numbers were about a quarter too high, and absorption near the edge was often only half the measured."}, "notes": ["If p, d or f levels of Tl form a band edge, spin–orbit coupling mixes them, which can brighten a weak or forbidden transition, though not one that parity forbids, and can shrink the spread between polarisations.", "The onsets share the error of HSE06's gap. In our tests on 150 semiconductors to which it gave 1 to 4 eV, HSE06 missed the measured gap by 0.3 eV on average, and was up to about 1 eV too narrow in ionic ones.", "In our tests on five halides of Tl or Pb, HSE06's gap with the coupling was 0.4 to 1.0 eV narrower than the measured one.", "Coordinates of k are in the reciprocal axes of the conventional cell.", "The remaining notes are on the crystal's structure and ground state.", "Without spin–orbit coupling, the gap in r²SCAN+rVV10 of a halide of Tl or Pb is typically about 10% too narrow.", "With spin–orbit coupling a gap in r²SCAN+rVV10 is usually too narrow, so it needn't be nearer the real one than the gap without."], "caution": "Some of these results are doubtful; see the notes after them.", "values": {"refractive_index_at_long_wavelengths": 1.93, "electronic_permittivity": 3.71, "refractive_index_at_589_nm": 1.99, "refractive_index_at_589_nm_by_polarisation": {"across c": 1.95, "along c": 2.05}, "birefringence_at_long_wavelengths": 0.087, "birefringence_at_589_nm": 0.093, "abbe_number": 21, "onset_of_direct_absorption_at_1_per_μm_eV": 4.02, "onset_above_band_gap_eV": 1.18, "onset_of_direct_absorption_at_10_per_μm_eV": 4.11, "direct_absorption_at_589_nm_per_μm": 0, "efficiency_of_an_ideal_solar_cell_0.5_μm_thick_by_direct_absorption_percent": 0.0}, "structure": {"cell": {"a": 7.496, "c": 22.084}, "sites": [["Li", "9d", 0.5, 0, 0.5], ["Tl", "9e", 0.5, 0, 0], ["Mg", "3b", 0, 0, 0.5], ["Cl", "6c", 0, 0, 0.2293], ["Cl", "18h", 0.1626, 0.8374, 0.5625]], "relaxed_in": "r²SCAN+rVV10", "starting_structure": "a calculated one from the Alexandria database"}, "ground_state": {"method": "r²SCAN+rVV10", "program": "dft", "energy_above_hull_meV_per_atom": 51, "magnetic_order": "none"}, "notes_on_the_results": {"notes": ["Every transition is moved up by 0.52 eV, which makes the least direct gap 3.45 eV, as in HSE06. The band gap in HSE06 is 2.84 eV, and without phonons nothing is absorbed between the two.", "The transition across r²SCAN+rVV10's least direct gap, at the zone-boundary point k = (0, 0, 1.5), is forbidden or nearly so: its Kane energy 2|p|²/m is under 0.01 eV. The first transition at that point whose mean Kane energy is 1 eV or more lies 0.63 eV higher.", "Direct absorption that is under 1 per μm, but can still matter in a thick piece, begins at the least direct gap of 3.45 eV.", "Some polarisation reaches 1 per μm at 4.02 eV, and at 4.16 eV all of them do, a spread of 0.14 eV. By axis, it is first reached at 4.02 eV across c and 4.16 eV along c.", "Up to 10 eV, the mean ε₂, smoothed by 0.1 eV, has peaks of 5.4 at 7.1 eV and 4.1 at 8.1 eV.", "Sunlight (AM1.5G) offers 2.8 mA/cm² above the band gap of 2.84 eV, of which a film 500 nm thick on a mirror, with no reflection at its front, absorbs 0.0 by direct transitions. With only the radiative loss of a perfect absorber with that gap, a film's efficiency would be 0.0%. With so indirect a gap a real film also absorbs with a phonon's help, as silicon does, and could be far more efficient.", "Spin–orbit coupling, which is left out, narrows the least direct gap by 0.17 eV, and may move the onsets by as much."]}, "run_times": {"this_property": ["HSE06 single point with band energies (15 atoms, 25 k-points, bands at 2 k-points): 29 s on 16 vCPUs (Intel Xeon).", "r²SCAN+rVV10 single point with independent-particle optics (15 atoms, 4×4×4 k-mesh, 124 bands, k·p interpolation between the k-points): 48 s on 4 vCPUs (Intel Xeon).", "r²SCAN+rVV10 single point with independent-particle optics (15 atoms, 4×4×4 k-mesh, 1 k-point for the optics, 30 empty bands): 30 s on 4 vCPUs (Intel Xeon).", "Together these used 13 vCPU-minutes."]}}